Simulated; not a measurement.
{"formula": "Cd0.375Mg0.625GeAs2", "space_group": "I-42d", "property": "random alloy", "of": {"alloy": "Cd1-xMgxGeAs2", "x": 0.625}, "method": {"name": "r²SCAN+rVV10 on a special quasirandom cell of 96 atoms, at 0 K and without the entropy of mixing; the gap is HSE06's without spin–orbit coupling, self-consistent on one k-point, plus what a dense mesh adds in the end members, and with degenerate band edges averaged", "program": "The DFT code, and icet 4.0 for the arrangement", "known_error": "In our tests on 14 alloys of tetrahedral semiconductors, the gap (with spin–orbit coupling, where that was calculated) was on average 0.2 eV narrower than the measured one (mostly at low temperature); outside the nitrides the bowing was on average 0.1 eV off, and usually too small; and six alloys' interaction parameters lay on average 0.03 eV from those fitted to phase diagrams, usually above."}, "notes": ["The distances are means over each shared site's 4 nearest atoms."], "values": {"band_gap_eV": 1.17, "band_gap_with_spin_orbit_eV": null, "gap_type": "direct", "valence_top_at": "Γ", "conduction_bottom_at": "Γ", "bowing_at_this_x_eV": 0.05, "end_members_gaps_in_this_structure_eV": {"CdGeAs2": 0.52, "MgGeAs2": 1.57}, "mixing_energy_meV_per_atom": -0.3, "interaction_parameter_eV_per_shared_site": -0.005, "formation_energy_eV_per_atom": -0.266, "density_g_per_cm3": 4.72, "volume_Å3_per_atom": 24.6, "volume_above_vegards_law_percent": 0.0, "mean_nearest_neighbour_distances_Å": {"Cd–As": 2.64, "Mg–As": 2.6}}, "structure": {"cell": {"a": 5.95, "c": 11.117}, "sites": [[{"Cd": 0.375, "Mg": 0.625}, "4a", 0, 0, 0], ["Ge", "4b", 0, 0, 0.5], ["As", "8d", 0.2764, 0.25, 0.125]], "relaxed_in": "r²SCAN+rVV10", "starting_structure": "one between the relaxed CdGeAs2 and MgGeAs2, both begun in the structure of CdGeAs2, which is a calculated one from the Materials Project"}, "ground_state": {"method": "r²SCAN+rVV10", "program": "dft", "energy_above_hull_meV_per_atom": 8}, "notes_on_the_results": {"notes": ["The gap with spin–orbit coupling has no value, since an end member's gap in r²SCAN+rVV10 is too narrow for the coupling's change to be told. Taken as it stands, the coupling's change of −0.05 eV would give 1.12 eV.", "Among measured and predicted phases the hull is of CdGeAs2 (I-42d), Mg3As2 (Ia-3), GeAs (C2/m) and GeAs2 (Pbam), and lies 8 meV per atom below the end members in this structure, from which the mixing energy is taken.", "The structure is the supercell's average, in CdGeAs2's symmetry, and the atoms lie up to 0.06 Å from its sites. A learned potential took the relaxation's first steps, and DFT finished it.", "The formation energy is relative to hcp Cd, hcp Mg, diamond Ge and grey As."]}, "run_times": {"this_property": ["r²SCAN+rVV10 single point, 5 runs (8 atoms): from 4 s (75 k-points, light settings) to 9 s (256 k-points) on 4 vCPUs (AMD EPYC), summing to 35 s.", "r²SCAN+rVV10 relaxation (8 atoms, 200 k-points, 5 steps): 9 s on 16 vCPUs (AMD EPYC).", "r²SCAN+rVV10 single point with band energies, 3 runs (8 atoms, 147 k-points): from 8 s (bands at 3 k-points) to 13 s (bands at 70 k-points) on 4 vCPUs (AMD EPYC), summing to 30 s.", "The learned potential PET-MAD, first guess at the structure, which DFT may not use (8 atoms): 17 s on 4 vCPUs (AMD EPYC).", "r²SCAN+rVV10 single point, 4 runs (8 atoms): from 10 s (200 k-points) to 14 s (96 k-points) on 4 vCPUs (AMD EPYC), summing to 49 s.", "r²SCAN+rVV10 relaxation (8 atoms, 75 k-points, 5 steps): 11 s on 4 vCPUs (AMD EPYC).", "r²SCAN+rVV10 relaxation (96 atoms, 2×2×2 k-mesh, 4 steps): 2.5 min on 16 vCPUs (AMD EPYC).", "r²SCAN+rVV10 single point with band energies, 4 runs (8 atoms): from 8 s (12 k-points, bands at 4 k-points) to 14 s (75 k-points, bands at 49 k-points) on 4 vCPUs (AMD EPYC), summing to 40 s.", "r²SCAN+rVV10 single point with band energies (96 atoms, 1 k-point, bands at 1 k-point): 29 s on 16 vCPUs (AMD EPYC).", "The learned potential PET-MAD, relaxations of the shaken end members, with the choice of their supercell (96 atoms): 58 s on 4 vCPUs (AMD EPYC).", "HSE06 single point with band energies, 4 runs (8 atoms, bands at 4 k-points): from 19 s (12 k-points) to 30 s (75 k-points) on 16 vCPUs (AMD EPYC), summing to 94 s.", "icet and the learned potential PET-MAD, search for a special quasirandom structure, and its relaxation to start DFT from (96 atoms): 29 s on 4 vCPUs (AMD EPYC).", "r²SCAN+rVV10+SOC single point with band energies, 2 runs (8 atoms, 12 k-points, bands at 4 k-points): 20 to 24 s each on 4 vCPUs (AMD EPYC).", "HSE06 single point with unfolded bands (96 atoms, 1 k-point, bands at 1 k-point): 19 min on 32 vCPUs (AMD EPYC).", "Together these used 12 vCPU-hours.", "Its runs, timed or not, include those on its pure end members."]}}